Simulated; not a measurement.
{"formula": "PtSnTe", "space_group": "Pca2_1", "property": "point defect", "of": {"defect": "Br on Te's site"}, "method": {"name": "HSE06 supercell at one k-point, with the atoms held where r²SCAN left them after a search in PBEsol, and corrected for its size", "program": "VASP 6.6.1, with our DFT code for the band gap and the permittivities, and pydefect 0.10.1 for the correction", "known_error": "Twenty donors' levels were 0.13 eV from measured ones on average, but the eight deeper than 0.1 eV were 0.3 off and the worst 1.2; those tests had no host whose gap r²SCAN closes."}, "notes": ["A shallow level's depth isn't the hybrid's own, since the model takes its mass and permittivity from the study in r²SCAN."], "caution": "Some of these results are doubtful; see the notes after them.", "structure": {"cell": {"a": 6.542, "b": 6.567, "c": 6.528}, "sites": [["Pt", "4a", 0.0043, 0.2452, 0], ["Sn", "4a", 0.1286, 0.1189, 0.37], ["Te", "4a", 0.1247, 0.6287, 0.1229]], "relaxed_in": "r²SCAN", "starting_structure": "a calculated one from the Materials Cloud three-dimensional crystals database, as copied in the data set Massive Atomic Diversity"}, "values": {"host_band_gap_eV": 0.17, "stable_charges": [1, 0], "further_charges_may_be_stable": true, "transition_levels": [{"charges": "+1/0", "above_valence_band_eV": 0.17, "below_conduction_band_eV": 0.0, "kind": "shallow donor"}]}, "ground_state": {"method": "r²SCAN", "program": "our DFT code", "energy_above_hull_meV_per_atom": 0, "magnetic_order": "none"}, "notes_on_the_results": {"notes": ["Charges from +1 to −1 were calculated, in a supercell of 48 atoms whose images lie 11.3 Å apart. There, at one mean-value k-point, away from Γ, VASP relaxed ten defect structures with PBEsol, and then, with r²SCAN, the best at each charge that the defect held. A relaxation stops, often at its first step in the second functional, once it is predicted to gain under 4 meV more in the first or 8 meV in the second, and that gain is counted. One that runs out of steps may have up to 50 meV left. The size correction (after Kumagai and Oba) uses a static permittivity of 29 to 30 by axis, from our DFT code's perturbation theory with r²SCAN. That functional gives this crystal a direct gap of only 0.25 eV, so the permittivity is a rough one, from a coarse k-mesh that avoids the points of high symmetry.", "VASP then ran HSE06 on two of the defect's structures and on the perfect cell, with the atoms held. Those are the states that were stable in r²SCAN or might become so, and the hybrid hasn't tested any other charge. The valence-band top is the perfect cell's highest level, moved by r²SCAN's step from its k-point to the true top, and the gap of 0.2 eV is HSE06's by our DFT code. Spin–orbit coupling is left out, and may narrow that gap by up to a few tenths of an eV.", "As the Fermi level rises through the gap, the defect's charge goes from +1 to 0. (+1/0) is shallow: no deeper state of its electron was found, and a hydrogen-like model with a calculated band mass of 0.41 free-electron masses binds it by under 0.01 eV. No negative state was found to be stable in the gap.", "Counting from the valence-band top, the study from r²SCAN's energies, in the same gap, has (+1/0) shallow, under 0.01 eV from the conduction-band bottom by a hydrogen-like model.", "At a charge of +1, it has 3 Pt at 2.79 to 2.84 Å and 1 Sn at 2.90 Å, where Te had 3 Pt at 2.73 to 2.76 Å and 1 Sn at 2.87 Å.", "In HSE06 some of the charge is in a band at a charge of 0, so that state is left out.", "This method can miss carriers that trap themselves on low-spin Co in its oxides, so it may miss one on Pt here, and a shallow level may in truth be deep. At a charge of −1 the extra electrons spread widely from each of the search's usual starting structures that settled in PBEsol, whose conduction band lies too low. So four distorted starting structures were relaxed again at a k-point where that band lies 0.25 eV higher. None gave a settled structure with those electrons localised in the gap. A DX centre isn't ruled out.", "These further numbers aren't settled. A state at a charge of 0 isn't counted, since some of the charge is in a band. If it is counted, then by HSE06's own states, at +1 and 0, (+1/0) lies 0.38 eV inside the conduction band. The energy of so spread an electron depends on the cell. At its one k-point, the perfect crystal's lowest empty level lies 0.63 eV above the conduction-band bottom, and the electron gains up to 0.12 eV by exchange with itself.", "With so narrow a gap in r²SCAN the bands are far from parabolic, so the band mass is rough, and so is a shallow level's depth. Only the nearest neighbours are listed, so longer bonds may be left out.", "Another form of this crystal is 4 meV per atom lower, so this one may be unstable to a distortion that this supercell can't hold.", "The remaining notes are on the crystal's structure and ground state.", "Without spin–orbit coupling, a narrow gap in r²SCAN of a compound of Sb, Te, Hg or Tl can be too wide as well as too narrow."]}, "run_times": {"this_property": ["Our DFT code, r²SCAN single point (12 atoms, 36 k-points): 12 s on 4 vCPUs (AMD EPYC).", "Our DFT code, HSE06 single point with band energies, 3 runs (12 atoms, 54 k-points): from 5.0 min (bands at 6 k-points) to 7.9 min (bands at 9 k-points) on 16 vCPUs (Intel Xeon), summing to 20 min.", "Our DFT code, HSE06 single point (12 atoms, 54 k-points): 2.0 min on 16 vCPUs (Intel Xeon).", "Our DFT code, r²SCAN single point with band energies (12 atoms, 5×5×5 k-mesh, bands at 4 k-points): 37 s on 4 vCPUs (Intel Xeon).", "Our DFT code, r²SCAN DFPT permittivity and Born charges with their ground state (12 atoms, 36 k-points): 6.2 min on 16 vCPUs (Intel Xeon).", "Our DFT code, r²SCAN DFPT Γ-point phonons with their ground state (12 atoms, 36 k-points): 28 min on 16 vCPUs (Intel Xeon).", "pydefect, finite-size charge corrections, 10 runs: 1 to 3 s each on 4 vCPUs, summing to 22 s.", "Its runs, timed or not, include those on the perfect crystal, and the semilocal search for the defect's structures."]}}